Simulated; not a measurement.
{"formula": "ScF3", "space_group": "P6/mmm", "property": "surface energy and band edges", "of": {"face": "(2 1 -3 0)", "termination": "half a plane of ScF, with F at 0.18 Å beneath it as cut"}, "method": {"name": "r²SCAN on a slab, with HSE06 for the band edges that are marked so", "program": "dft", "known_error": "In our tests on ten faces, ionisation energies were on average 0.4 eV off in HSE06 and 0.8 in r²SCAN, and up to 1.1 and 1.7 too low (MgO), and seven faces' affinities 0.3 and 0.4 eV off on average, and up to 0.9 and 1.2; the surface energy is untested."}, "notes": ["The band edges are the crystal's own, and leave out the face's states in the gap.", "The cut leaves half of one plane on each side, and a face that ends in a whole plane can have very different values.", "The cut breaks 8.4 Sc–F (2.02 Å) bonds per nm², for the two new faces together.", "The slab is bare and stoichiometric. A learned potential (PET-OMat) chose its cut and starting positions, from which r²SCAN relaxed it, with its middle held. A reconstruction may have been missed.", "The remaining notes are on the crystal's structure and ground state.", "A real form can lie above another if it is made at high pressure or temperature. DFT can also misrank two forms, as r²SCAN puts rutile above anatase, and hcp Co above bcc.", "The gap of a halide in r²SCAN is typically 25 to 35% too narrow, by our tests."], "caution": "Some of these results are doubtful; see the notes after them.", "structure": {"cell": {"a": 7.832, "c": 4.031}, "sites": [["Sc", "3f", 0.5, 0, 0], ["F", "3g", 0.5, 0, 0.5], ["F", "6l", 0.2141, 0.4282, 0]], "relaxed_in": "r²SCAN", "starting_structure": "a measured one from the Crystallography Open Database", "slab": {"atoms": 144, "thickness_A": 15.4, "surface_cell": {"a": 8.06, "b": 20.72, "gamma": 90.0}}}, "values": {"surface_energy_J_per_m2": 0.5, "ionisation_energy_eV": 10.58, "electron_affinity_eV": 3.59, "ionisation_energy_hse06_eV": 11.74, "electron_affinity_hse06_eV": 2.94, "gap_at_face_eV": 6.24, "filled_surface_states_above_valence_top_eV": 0.75, "tensile_surface_stress_averaged_over_directions_N_per_m": 0.6, "outer_atoms_move_out_from_slab_middle_A": {"Sc": -0.72, "F": 0.81}}, "ground_state": {"method": "r²SCAN", "program": "dft", "energy_above_hull_meV_per_atom": 9, "magnetic_order": "none"}, "notes_on_the_results": {"notes": ["Relaxing forms new Sc–F bonds of 2.05 Å in place of severed ones.", "It moves Sc atoms by up to 2.4 Å, so the values are of a face that has rearranged, and may no longer end as it was cut.", "The gap is wider than any in our tests, so the band edges may be off by more than in those.", "The remaining notes are on the crystal's structure and ground state.", "The crystal lies 9 meV per atom above another structure of this formula, a measured one (COD 4127282) in space group Pm-3m."]}, "run_times": {"this_property": ["The learned potential PET-OMat, first guess at the structure, which DFT may not use (12 atoms): 9 s on 4 vCPUs (AMD EPYC).", "The learned potential PET-OMat, screening and relaxations of candidate slabs, 2 runs (at most 128 atoms): 3.4 min (1 face) and 7.6 min (10 faces) on 16 vCPUs (AMD EPYC).", "r²SCAN relaxation in a fixed cell, 4 runs (cell with vacuum): from 30 s (48 atoms, 6 k-points, 5 steps) to 80 s (144 atoms, 2 k-points, 6 steps) on 16 vCPUs (AMD EPYC), summing to 3.2 min.", "r²SCAN single point, 5 runs (cell with vacuum): from 17 s (48 atoms, 9 k-points) to 49 s (144 atoms, 3 k-points) on 16 vCPUs (AMD EPYC), summing to 2.5 min.", "r²SCAN single point, 3 runs: from 14 s (24 atoms, 36 k-points) to 29 s (48 atoms, 4 k-points, cell with vacuum) on 4 vCPUs (AMD EPYC), summing to 59 s.", "r²SCAN single point with band energies, 2 runs (cell with vacuum): 47 s (72 atoms, 9 k-points, bands at 16 k-points) and 2.9 min (144 atoms, 3 k-points, bands at 10 k-points) on 16 vCPUs (AMD EPYC).", "r²SCAN single point with band energies (12 atoms, 45 k-points, bands at 1 k-point): 6 s on 4 vCPUs (AMD EPYC).", "HSE06 single point with band energies (12 atoms, 45 k-points, bands at 6 k-points): 15 s on 16 vCPUs (AMD EPYC).", "HSE06 single point, 2 runs (cell with vacuum): 56 s (48 atoms, 4 k-points) and 3.9 min (96 atoms, 2 k-points) on 16 vCPUs.", "Together these used 6.9 vCPU-hours.", "These runs were for 2 cuts of its faces together."]}}